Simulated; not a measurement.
{"formula": "CoCO3", "space_group": "Pnma", "property": "lattice thermal conductivity", "of": {"temperature_K": 600}, "method": {"name": "the phonons' Boltzmann equation with three-phonon, four-phonon and isotope scattering but none by spins, and wave-like tunnelling between branches, on forces from r²SCAN+U", "program": "The DFT code, phono3py 4.13 and FourPhonon 1.3, with our own scripts for the force constants", "known_error": "In our test of r²SCAN near 300 K on 44 crystals that are bonded in three dimensions, it lay typically 13% above single crystals' measured values and 50% above polycrystals', and one in ten was off by a factor of 2. None of those was a metal or a magnet, or held hydrogen."}, "notes": ["The crystal is taken as perfectly ordered, and any mixing of its elements on one kind of site, as in a solid solution, would usually lower the conductivity, and greatly if their masses differ widely.", "The conductivity is a mean over directions, for the perfect lattice as it is at 0 K, whether or not that survives to this temperature.", "The force constants were fitted to the forces in 70 randomly displaced supercells, with Born charges found by perturbation theory with PBEsol+U, on the crystal as relaxed in that, with a U of 3.32 eV on Co.", "The forces are those of the antiferromagnetic state that was calculated, at 0 K. Heat that the spins carry is left out, and so is their scattering of phonons. That scattering would lower the lattice's part, above all where the spins are disordered. In our test at 300 K, MnF₂, MnO and MnTe, and NiO and Fe₂O₃ with a U, came out at 0.7 to 1.4 times their measured conductivities, but Cr₂O₃ at 3.4 times.", "The strongest bonds set the cubic forces' share, which says little of a loosely held atom.", "The carriers' medians are weighted by the heat that each mode carries, and that of the free path needn't be the product of the other two. These medians follow whichever modes still carry the heat, so more scattering can raise them.", "Branches are counted from the lowest at each wavevector.", "The phonons' mesh has 315 wavevectors, and a listed mode's share of the heat is that of all its equivalent wavevectors together. The modes nearest Γ also stand for the longer waves that the mesh misses, so their shares, and those of the lowest frequencies, depend on the mesh. The four-phonon rates are sampled at random, so the lifetime and share of a mode that is scattered mostly that way can be far off.", "Tunnelling between branches is in the conductivity, and is left out of the shares of the heat and of the medians.", "An element's sites are numbered in the order in which the structure lists them.", "The heat capacity and the diffusivity too are the vibrations' alone.", "Wavevectors q are in the reciprocal axes of the conventional cell.", "The remaining notes are on the crystal's structure and ground state.", "In our tests on oxides, the gap in r²SCAN with a U missed measured ones by 0.5 eV on average, and was about as often too wide as too narrow.", "r²SCAN+U can choose the wrong magnetic order, or give one to a crystal that really has none."], "values": {"conductivity_W_per_m_K": 3.3, "conductivity_by_axis_W_per_m_K": {"a": 3.2, "b": 3.7, "c": 3.1}, "isotopically_pure_conductivity_W_per_m_K": 3.3, "conductivity_in_100_nm_grains_W_per_m_K": 2.9, "conductivity_by_axis_within_one_100_nm_grain_W_per_m_K": {"a": 2.7, "b": 3.3, "c": 2.7}, "frequency_below_which_heat_is_carried_in_100_nm_grains_cm-1": {"50%": 98, "90%": 247}, "percent_of_heat_by_the_lowest_three_branches_in_100_nm_grains": 63, "lattice_thermal_diffusivity_mm2_per_s": 0.94, "isochoric_heat_capacity_MJ_per_m3_K": 3.54, "heat_carriers": {"median_free_path_nm": 8.2, "median_speed_km_per_s": 3.3, "median_lifetime_ps": 2.0, "percent_of_heat_capacity_that_carries_half_the_heat": 1.2}, "frequency_below_which_heat_is_carried_cm-1": {"50%": 89, "90%": 228}, "percent_of_heat_by_frequency_cm-1": {"0 to 50": 22, "50 to 100": 34, "100 to 150": 23, "150 to 200": 8, "200 to 250": 4, "250 to 300": 3, "300 to 350": 1, "over 350": 5}, "percent_of_heat_by_branch": {"1": 27, "2": 17, "3": 24, "4": 4, "5": 4, "6": 2, "7 to 60": 22}, "modes_that_carry_the_most_heat": [{"branch": 3, "at": "q = (1/7, 0, 0)", "equivalent_wavevectors": 2, "frequency_cm-1": 50, "speed_km_per_s": 6.1, "lifetime_ps": 11, "percent_of_heat": 3.5}, {"branch": 3, "at": "q = (0, 0, 1/9)", "equivalent_wavevectors": 2, "frequency_cm-1": 58, "speed_km_per_s": 6.6, "lifetime_ps": 8.7, "percent_of_heat": 3.5}, {"branch": 3, "at": "q = (1/7, 0, 1/9)", "equivalent_wavevectors": 4, "frequency_cm-1": 79, "speed_km_per_s": 6.4, "lifetime_ps": 4.3, "percent_of_heat": 2.7}, {"branch": 1, "at": "q = (1/7, 0, 0)", "equivalent_wavevectors": 2, "frequency_cm-1": 26, "speed_km_per_s": 3.2, "lifetime_ps": 30, "percent_of_heat": 2.6}, {"branch": 3, "at": "q = (1/7, 1/5, 0)", "equivalent_wavevectors": 4, "frequency_cm-1": 78, "speed_km_per_s": 6.3, "lifetime_ps": 4.0, "percent_of_heat": 2.5}, {"branch": 1, "at": "q = (0, 1/5, 0)", "equivalent_wavevectors": 2, "frequency_cm-1": 30, "speed_km_per_s": 3.4, "lifetime_ps": 22, "percent_of_heat": 2.3}, {"branch": 1, "at": "q = (1/7, 1/5, 1/9)", "equivalent_wavevectors": 8, "frequency_cm-1": 46, "speed_km_per_s": 3.3, "lifetime_ps": 7.5, "percent_of_heat": 2.3}, {"branch": 3, "at": "q = (1/7, 1/5, 1/9)", "equivalent_wavevectors": 8, "frequency_cm-1": 103, "speed_km_per_s": 6.5, "lifetime_ps": 1.9, "percent_of_heat": 2.1}], "heat_capacity_weighted_anharmonic_linewidth_percent_of_frequency": 3.9, "cubic_forces_at_classical_thermal_displacements_percent_of_harmonic": 18, "four_phonon_percent_of_heat_carrying_phonons_scattering": 15, "tunnelling_percent_of_conductivity": 16}, "structure": {"cell": {"a": 5.885, "b": 7.594, "c": 4.33}, "sites": [["Co", "4a", 0, 0, 0], ["C", "4c", 0.1312, 0.25, 0.4991], ["O", "4c", 0.0426, 0.25, 0.2304], ["O", "8d", 0.1806, 0.1033, 0.6333]], "relaxed_in": "r²SCAN+U (U = 2.3 eV on Co)", "starting_structure": "a calculated one from the Open Quantum Materials Database"}, "ground_state": {"method": "r²SCAN+U", "program": "dft", "energy_above_hull_meV_per_atom": 34, "magnetic_order": "antiferromagnetic"}, "notes_on_the_results": {"notes": ["The conductivity would be 20% higher without four-phonon scattering, and 1% higher in the relaxation-time approximation.", "Our own correction for the longest sound waves, which phono3py's mesh samples poorly, gives 12% of the conductivity.", "The grains' walls are taken to scatter every phonon. The conductivity in grains includes 0.54 W/(m K) of tunnelling, which was calculated again with the walls' scattering added to the modes' widths. The values by axis within one grain include tunnelling.", "Tunnelling isn't calculated again for the mean values without four-phonon scattering and with one isotope of each element, but is held at 0.54 W/(m K).", "By the fitted force constants, the lowest optical mode at Γ is 113 cm⁻¹, moving the atoms mostly along a, with 76% of its kinetic energy on Co and 23% on O (22% on O2); and the lowest mode of the waves that double the cell, at q = (0, 1/2, 0), is 72 cm⁻¹, moving the atoms mostly along a, with 56% of its kinetic energy on Co and 37% on O (26% on O2 and 11% on O1). A mode can be low because its atoms are heavy, so these shares needn't show which atom is held most loosely.", "A separate calculation of its harmonic spectrum, by frozen waves, found no imaginary mode at its own wavevectors.", "The remaining notes are on the crystal's structure and ground state.", "The crystal lies 34 meV per atom above another structure of this formula, a measured one (COD 9007713) in space group R-3c."]}, "run_times": {"this_property": ["Drawing of randomly displaced supercells: 2 s on 4 vCPUs (Intel Xeon).", "r²SCAN+U single point, 74 runs (spin-polarised): from 17 s (60 atoms, 6 k-points) to 1.8 min (100 atoms, 2×2×2 k-mesh) on 16 vCPUs, summing to 61 min.", "PBEsol+U single point, 4 runs (20 atoms, spin-polarised): from 5 s (36 k-points, light settings) to 20 s (48 k-points) on 4 vCPUs (AMD EPYC), summing to 38 s.", "PBEsol+U single point (20 atoms, 200 k-points, spin-polarised): 16 s on 16 vCPUs (Intel Xeon).", "PBEsol+U search for the lowest filling of the orbitals, 2 runs (20 atoms, 18 k-points, spin-polarised, light settings): 7 to 23 s each on 4 vCPUs (AMD EPYC).", "PBEsol+U relaxation (20 atoms, 48 k-points, spin-polarised, 7 steps): 12 s on 16 vCPUs (AMD EPYC).", "PBEsol+U single point with band energies, 2 runs (20 atoms, 200 k-points, spin-polarised): 17 s (bands at 14 k-points) and 23 s (bands at 118 k-points) on 16 vCPUs (Intel Xeon).", "PBEsol+U DFPT permittivity and Born charges with their ground state (20 atoms, 80 k-points, further k-points of its own for the field's response, spin-polarised): 97 s on 16 vCPUs (AMD EPYC).", "phono3py and FourPhonon, phonon Boltzmann transport with three-phonon scattering and randomly sampled four-phonon processes, after a fit of force constants to given forces (20 atoms, 315 three-phonon q-points): 7.3 min on 16 vCPUs (AMD EPYC).", "Together these used 19 vCPU-hours."]}}